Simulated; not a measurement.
{"formula": "Li2BaGeSe3S", "space_group": "Cm", "property": "relaxed structure and formation energy", "method": {"name": "r²SCAN+rVV10", "program": "dft"}, "notes": ["A learned potential took the relaxation's first steps, and DFT finished it. No distortion of lower symmetry was looked for, except any that an order of spins or orbitals brings, so the crystal may be unstable against one.", "The hull is built from a list of measured and predicted phases of these elements, in the same method. Most of those were relaxed by a learned potential and then loosely by DFT, which in a few left the potential's cell as it was.", "A label such as Se1 counts that element's sites, in the structure's order.", "The formation energy is relative to bcc Li, bcc Ba, diamond Ge, trigonal Se and orthorhombic S₈.", "Our list of phases has no other structure of this formula, so none was compared.", "The gap in r²SCAN+rVV10 is typically 20 to 30% too narrow, by our tests."], "structure": {"cell": {"a": 8.273, "b": 9.832, "c": 6.332, "beta": 130.17}, "sites": [["Li", "4b", 0, 0.2415, 0], ["Ba", "2a", 0.4876, 0, 0.4935], ["Ge", "2a", 0.9943, 0, 0.5149], ["Se", "2a", 0.6359, 0, 0.1134], ["Se", "4b", 0.1551, 0.1955, 0.5073], ["S", "2a", 0.0215, 0, 0.8876]], "relaxed_in": "r²SCAN+rVV10", "before_relaxation": {"source": "a calculated one from the Open Quantum Materials Database", "space_group": "Cm", "cell": {"a": 8.425, "b": 9.87, "c": 6.417, "beta": 130.49}, "sites": [["Li", "4b", 0, 0.2413, 0], ["Ba", "2a", 0.4917, 0, 0.4945], ["Ge", "2a", 0.9982, 0, 0.5165], ["Se", "2a", 0.6383, 0, 0.1148], ["Se", "4b", 0.1601, 0.1955, 0.5071], ["S", "2a", 0.0269, 0, 0.8902]]}}, "values": {"formation_energy_eV_per_atom": -1.366, "energy_above_hull_meV_per_atom": 4, "cohesive_energy_eV_per_atom": 3.95, "band_gap_eV": 1.86, "gap_is_direct": true, "least_direct_gap_eV": 1.86, "density_g_per_cm3": 4.16, "volume_Å3_per_atom": 24.6, "magnetic_order": "none", "dimensions_of_bonding": 3, "is_polar": true, "nearest_neighbours_Å": {"Ge–S": 2.22, "Ge–Se": 2.35, "Li–S": 2.52, "Ba–S": 3.24}, "neighbours": {"Li": "1 S at 2.52 Å and 3 Se (1 at 2.60, 1 at 2.62 and 1 at 2.68 Å) [LiSSe₃, with angles of 92 to 151°]", "Ba": "2 S at 3.24 and 3.39 Å and 6 Se at 3.27 to 3.40 Å [BaS₂Se₆ triangular dodecahedron]", "Ge": "1 S at 2.22 Å and 3 Se (1 at 2.35 and 2 at 2.36 Å) [GeSSe₃ tetrahedron]", "Se1": "1 Ge at 2.35 Å, 2 Li at 2.68 Å and 2 Ba at 3.27 and 3.33 Å", "Se2": "1 Ge at 2.36 Å, 2 Li at 2.60 and 2.62 Å and 2 Ba at 3.28 and 3.40 Å", "S": "1 Ge at 2.22 Å, 2 Li at 2.52 Å and 2 Ba at 3.24 and 3.39 Å"}, "shortest_distances_of_other_pairs_Å": {"Li–Ge": 3.86, "Li–Ba": 3.93}, "lowest_mixture_of_other_formulas": [{"formula": "Li2BaGeSe4", "space_group": "I-42m", "share_of_atoms": 0.75, "formation_energy_eV_per_atom": -1.338, "structure_is_from": "OQMD"}, {"formula": "Li2BaGeS4", "space_group": "I-42m", "share_of_atoms": 0.25, "formation_energy_eV_per_atom": -1.465, "structure_is_from": "Alexandria"}], "energy_above_that_mixture_meV_per_atom": 4}, "notes_on_the_results": {"notes": ["Through its 3 Se and 1 S, Li shares edges with 4 Ba, and corners with 4 Li (Li–S/Se–Li 136 to 143°) and 4 Ge. Through its 6 Se and 2 S, Ba shares edges with 8 Li and 2 Ge, and corners with 8 Ba and 4 Ge. Through its 3 Se and 1 S, Ge shares edges with 2 Ba, and corners with 8 Li and 4 Ba.", "No moments survive from a start with parallel spins.", "The band gap is direct, at the zone-boundary point k = (1, 0, −0.5). Here k is in the reciprocal axes of the conventional cell."], "on_the_method": {"known_error": "On compounds with a large volume per atom in our tests, it missed measured formation enthalpies by 0.06 eV per atom and volumes by 1.7% on average. Its competing phases and elements may have used any of our builds. Put on one zero, their energies agreed within 0.13 meV per atom in nine of ten, but about one magnetic run in fifty ended in another state."}}, "run_times": {"relaxation_and_ground_state": ["The learned potential PET-MAD, first guess at the structure, which DFT may not use (8 atoms): 17 s on 4 vCPUs (AMD EPYC).", "r²SCAN+rVV10 single point, 2 runs (8 atoms): 24 s (60 k-points, spin-polarised) and 30 s (192 k-points) on 4 vCPUs (Intel Xeon).", "r²SCAN+rVV10 relaxation (8 atoms, 60 k-points, 6 steps): 19 s on 16 vCPUs (Intel Xeon).", "r²SCAN+rVV10 single point with band energies (8 atoms, 60 k-points, bands at 104 k-points): 9 s on 16 vCPUs (Intel Xeon).", "r²SCAN+rVV10 single point with band energies (8 atoms, 60 k-points, bands at 5 k-points): 7 s on 4 vCPUs (AMD EPYC).", "Together these used 13 vCPU-minutes."]}}